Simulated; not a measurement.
{"material": "amorphous SiO₂/largely crystalline HfO₂ with an oxide layer of 75% Al and 25% Gd", "family": "dipole layers between amorphous silica and largely crystalline hafnia", "design": {"dopant": "Al", "codopant": "Gd", "share": 25}, "added_cations_1e14_per_cm2": {"Al": 5.44, "Gd": 1.81}, "method": "Learned potentials made this structure. NEP89 quenched the two films, and PET-MAD relaxed them, and then, with every mass set to 25 u, melted the middle of the stack at 5000 K, held it at 3200 K for 4.5 ps, cooled it to 1400 K in 9 ps and then to 100 K, and relaxed it. r²SCAN in VASP at 420 eV (PAW, Γ point, dipole correction) then relaxed it for up to 12 steps, towards 0.12 eV/Å. Atoms tagged 0 stayed where the potentials put them, and those tagged 2 moved as one body. A threshold shift is the vacuum step of a blank, which is the same stack with a layer of HfO₂, less this stack's. The learned potential is poor for open 4f shells, so it melted Y in place of Gd, and only the DFT relaxation tells the two apart. There Gd is trivalent, with its 4f electrons held in the core, so their levels are left out of the gap. Our DFT code has no PAW file of Eu, Gd or Yb with 4f in the core, so VASP calculated these cells. The undoped ones are our DFT code's.", "check_against_measurements": "This method missed its check: for six elements, differences between mean shifts were 0.32 V off, where 0.25 was allowed and predicting no change gives 0.44. That supports a large change's direction, and not its size. The other quantities are unchecked. Measured with Al alone, in other stacks: +40 mV for each 10¹⁴/cm² (Suarez-Segovia et al., IEEE Electron Device Letters), and +0.12 V for 0.56 nm of its oxide (Zheng et al., IEEE Transactions on Electron Devices, 2022). Measured with Gd alone, in other stacks: about −0.35 V from a cap of unknown dose, though +0.11 V without the gate's silicon overlayer (Caraveo-Frescas et al., Applied Physics Letters, 2012).", "limits": "There is no silicon channel, gate metal or fixed charge, and the layer was put at the interface by hand. The potentials have no explicit long-range electrostatics. PET-MAD's energies favour large dipoles more than r²SCAN's do, so it probably exaggerates differences between layers. The slab's free faces can set its gap. The melt's height is fixed by an assumed volume for each oxide, which the added thickness mostly repeats.", "note": "This is one small glass. Its step scatters from glass to glass by 0.6 to 1.2 V, depending on the layer, so only the mean of many is a prediction. A state's shares are of its weight inside VASP's PAW spheres, and another division would give other shares.", "zero_of_the_shifts": "The blank only adds HfO₂ to HfO₂, which should shift nothing, yet its vacuum step lies 0.26 ± 0.05 V from that of the stack with no layer, for an unknown cause. So the zero of these shifts is unsure by about that much, and those from the blank were mostly more negative than the measured ones. This layer's mean shift is negative from the blank and positive from the stack with no layer, so the calculation doesn't show which way it moves a threshold.", "threshold_shift_of_all_cells_V": {"mean": -0.094, "standard_error": 0.076, "cells": 127, "mean_from_the_stack_with_no_layer": 0.171}, "r2SCAN": {"vacuum_step_hafnia_less_silica_eV": -1.778, "slab_gap_eV": 3.796, "highest_filled_state_shares": {"Si": 0.0, "O": 0.98, "Hf": 0.01, "Al": 0.0, "Gd": 0.01}, "lowest_empty_state_shares": {"Si": 0.0, "O": 0.13, "Hf": 0.86, "Al": 0.0, "Gd": 0.01}, "threshold_shift_V": -0.006, "largest_force_left_eV_per_angstrom": 0.042, "dopants": {"Al": {"effective_coordination_number": 4.39, "oxygen_bond_angstrom": 1.806, "share_of_its_oxygens_on_Si": 0.41, "share_of_its_oxygens_on_Hf": 0.59}, "Gd": {"effective_coordination_number": 4.92, "oxygen_bond_angstrom": 2.277, "share_of_its_oxygens_on_Si": 0.55, "share_of_its_oxygens_on_Hf": 0.36}}, "Si_O_Si_bridges": 40, "oxygens_on_one_Si": 16, "O_O_bonds": 0}, "structure_from_the_learned_potentials": {"cell_angstrom": [10.5, 10.5, 29.0], "elements": "Si Si Si O O Si O Si O O O O O Si O Si O Si O O O Si O O Si O O O O O Si Si Si O Si Si O Si O O O O Si O Si O O O O O Si Si O O O Si Si O O O Si O O Si O O O O O O O O O O Hf O Hf Hf Hf O O Hf O O O O O O Hf Hf O Hf Hf O O Hf Hf O O Hf Hf Hf O O O Hf O Hf O Hf Hf O O O O O Hf O O Hf O O O O O O O O O O Hf O O O O O Hf O O Hf O O O Hf Al O Al O Al O Al O O Al Gd O O O Al Gd O O O O", "tags": "01111111100001010101110111110010001100111110011111000000000100001001011121112222112112211221212212122121211122121112112211112121121122212122222111111111111111111111", "positions_angstrom": [[6.223, 4.49, 6.663], [6.338, 4.407, 9.773], [8.543, 2.527, 10.818], [5.858, 2.348, 12.641], [9.916, 7.429, 13.48], [1.706, 4.394, 11.081], [0.998, 4.809, 9.645], [8.865, 0.762, 16.613], [0.616, 4.394, 12.25], [4.187, 0.811, 6.012], [7.568, 8.087, 6.114], [6.368, 3.982, 8.191], [7.666, 4.291, 5.915], [3.448, 6.935, 10.71], [9.73, 7.758, 7.595], [2.815, 1.362, 11.288], [4.166, 2.169, 8.207], [9.913, 3.564, 15.948], [9.373, 4.705, 7.849], [8.827, 2.4, 12.393], [3.038, 0.993, 12.951], [1.577, 0.604, 13.847], [4.89, 8.663, 6.468], [8.059, 6.438, 15.454], [10.035, 8.93, 12.914], [6.678, 5.956, 9.955], [8.742, 9.81, 13.226], [6.56, 9.59, 10.842], [3.679, 10.112, 8.306], [10.27, 10.38, 7.323], [7.266, 10.282, 9.59], [9.988, 9.17, 8.337], [6.169, 7.696, 6.923], [6.127, 0.39, 8.488], [5.622, 7.149, 9.769], [5.242, 3.857, 12.408], [9.416, 6.224, 5.566], [9.2, 7.764, 6.06], [9.838, 2.931, 10.005], [2.34, 2.866, 10.974], [1.713, 0.261, 10.868], [2.444, 8.172, 10.932], [1.294, 9.216, 10.538], [8.571, 9.499, 9.014], [10.389, 3.931, 8.862], [4.095, 6.726, 9.196], [7.894, 1.112, 10.393], [7.532, 3.696, 10.528], [2.787, 5.593, 11.319], [0.895, 9.67, 13.555], [9.216, 4.729, 6.219], [3.746, 9.859, 6.686], [6.428, 7.874, 8.547], [5.076, 3.48, 6.057], [2.205, 9.547, 6.145], [0.645, 10.102, 5.99], [0.906, 2.618, 6.32], [0.977, 9.071, 8.957], [0.717, 1.18, 5.518], [5.079, 4.105, 10.781], [3.995, 2.358, 6.586], [5.842, 6.102, 6.625], [2.51, 2.918, 6.194], [4.596, 0.791, 8.969], [4.223, 0.995, 10.54], [0.59, 2.769, 7.94], [10.373, 3.712, 5.643], [10.415, 8.889, 11.318], [10.183, 8.895, 5.294], [4.162, 7.672, 17.971], [9.635, 4.345, 14.493], [4.936, 7.42, 11.268], [9.797, 4.566, 21.883], [1.091, 3.634, 15.997], [7.507, 7.983, 16.848], [5.622, 0.657, 14.377], [1.048, 0.431, 22.176], [6.297, 8.34, 23.273], [2.793, 3.093, 23.276], [6.297, 9.814, 21.884], [6.32, 4.019, 16.41], [9.756, 1.756, 19.532], [6.296, 1.841, 21.691], [0.944, 0.648, 20.158], [4.622, 9.57, 16.42], [4.545, 1.797, 23.648], [1.047, 1.802, 23.649], [5.698, 1.166, 17.535], [7.592, 4.562, 18.338], [9.796, 3.095, 23.276], [2.798, 9.816, 21.89], [10.026, 7.08, 19.606], [6.294, 3.092, 23.275], [4.378, 8.58, 20.105], [1.047, 7.05, 23.649], [9.8, 8.344, 23.277], [6.145, 5.576, 15.12], [2.797, 1.844, 21.69], [6.517, 8.937, 18.442], [4.546, 0.43, 22.175], [4.544, 5.678, 22.169], [2.203, 1.999, 16.685], [6.3, 7.09, 21.686], [6.68, 6.381, 17.862], [8.042, 1.797, 23.647], [2.208, 5.67, 16.039], [8.15, 6.024, 19.895], [2.61, 1.667, 19.565], [8.048, 7.047, 23.642], [1.046, 5.683, 22.173], [6.646, 1.692, 19.474], [1.043, 4.244, 23.702], [5.951, 3.445, 18.779], [4.536, 5.879, 20.044], [9.283, 7.74, 17.804], [4.545, 4.238, 23.697], [2.813, 6.921, 19.45], [0.975, 5.845, 20.067], [9.803, 1.846, 21.692], [2.797, 8.342, 23.275], [4.017, 2.425, 15.715], [8.344, 1.529, 17.945], [1.179, 8.168, 18.97], [4.641, 0.848, 19.949], [8.045, 4.239, 23.698], [8.276, 3.185, 19.765], [9.799, 9.816, 21.889], [8.168, 0.498, 20.13], [5.944, 7.651, 15.515], [6.296, 4.564, 21.883], [4.507, 9.78, 18.452], [2.382, 5.712, 17.899], [4.548, 7.045, 23.642], [2.795, 7.093, 21.689], [9.807, 7.096, 21.69], [3.456, 2.871, 18.111], [8.045, 5.678, 22.171], [3.885, 3.583, 13.261], [2.794, 4.566, 21.887], [8.046, 0.428, 22.176], [4.549, 9.487, 23.7], [8.045, 9.488, 23.701], [1.049, 9.492, 23.706], [5.9, 7.296, 19.599], [4.474, 1.998, 13.937], [2.75, 0.306, 18.079], [9.616, 6.228, 14.671], [0.37, 6.463, 15.858], [4.278, 7.776, 16.158], [6.1, 4.982, 13.245], [5.056, 2.931, 17.203], [0.714, 1.9, 13.574], [4.201, 5.859, 15.595], [10.21, 3.216, 13.115], [0.803, 8.606, 16.81], [10.164, 10.408, 16.915], [2.052, 0.511, 15.381], [0.922, 2.349, 18.408], [5.884, 0.19, 16.0], [7.048, 0.393, 12.571], [9.208, 4.273, 17.202], [7.647, 10.202, 16.13], [2.548, 7.73, 15.822], [9.321, 2.054, 15.672]]}, "structure_after_r2SCAN": {"cell_angstrom": [10.5, 10.5, 29.0], "elements": "Si Si Si O O Si O Si O O O O O Si O Si O Si O O O Si O O Si O O O O O Si Si Si O Si Si O Si O O O O Si O Si O O O O O Si Si O O O Si Si O O O Si O O Si O O O O O O O O O O Hf O Hf Hf Hf O O Hf O O O O O O Hf Hf O Hf Hf O O Hf Hf O O Hf Hf Hf O O O Hf O Hf O Hf Hf O O O O O Hf O O Hf O O O O O O O O O O Hf O O O O O Hf O O Hf O O O Hf Al O Al O Al O Al O O Al Gd O O O Al Gd O O O O", "tags": "01111111100001010101110111110010001100111110011111000000000100001001011121112222112112211221212212122121211122121112112211112121121122212122222111111111111111111111", "positions_angstrom": [[6.223, 4.49, 6.663], [6.355, 4.377, 9.78], [8.548, 2.473, 10.791], [5.907, 2.186, 12.596], [10.085, 7.229, 13.522], [1.743, 4.337, 11.077], [1.016, 4.779, 9.66], [9.088, 0.33, 16.479], [0.664, 4.276, 12.265], [4.187, 0.811, 6.012], [7.568, 8.087, 6.114], [6.368, 3.982, 8.191], [7.666, 4.291, 5.915], [3.494, 6.867, 10.698], [9.73, 7.758, 7.595], [2.857, 1.301, 11.293], [4.166, 2.169, 8.207], [10.14, 3.175, 15.885], [9.373, 4.705, 7.849], [8.869, 2.266, 12.355], [3.152, 0.881, 12.927], [1.711, 0.406, 13.791], [4.89, 8.663, 6.468], [8.364, 6.057, 15.448], [10.184, 8.726, 12.93], [6.738, 5.922, 9.944], [8.909, 9.627, 13.254], [6.591, 9.533, 10.819], [3.679, 10.112, 8.306], [10.27, 10.38, 7.323], [7.255, 10.257, 9.561], [9.988, 9.17, 8.337], [6.169, 7.696, 6.923], [6.127, 0.39, 8.488], [5.666, 7.101, 9.766], [5.345, 3.723, 12.424], [9.416, 6.224, 5.566], [9.2, 7.764, 6.06], [9.841, 2.927, 10.002], [2.388, 2.812, 10.986], [1.746, 0.196, 10.889], [2.525, 8.13, 10.85], [1.34, 9.154, 10.525], [8.571, 9.499, 9.014], [10.389, 3.931, 8.862], [4.153, 6.623, 9.194], [7.909, 1.074, 10.34], [7.532, 3.64, 10.541], [2.808, 5.547, 11.338], [1.075, 9.449, 13.515], [9.216, 4.729, 6.219], [3.746, 9.859, 6.686], [6.428, 7.874, 8.547], [5.076, 3.48, 6.057], [2.205, 9.547, 6.145], [0.645, 10.102, 5.99], [0.906, 2.618, 6.32], [0.977, 9.071, 8.957], [0.717, 1.18, 5.518], [5.116, 4.069, 10.819], [3.995, 2.358, 6.586], [5.842, 6.102, 6.625], [2.51, 2.918, 6.194], [4.596, 0.791, 8.969], [4.255, 0.968, 10.534], [0.59, 2.769, 7.94], [10.373, 3.712, 5.643], [10.501, 8.723, 11.322], [10.183, 8.895, 5.294], [4.392, 7.235, 17.836], [9.808, 4.009, 14.48], [4.978, 7.36, 11.264], [10.139, 3.988, 21.752], [1.31, 3.227, 15.912], [7.817, 7.578, 16.819], [5.761, 0.455, 14.341], [1.39, -0.147, 22.045], [6.638, 7.762, 23.142], [3.134, 2.515, 23.144], [6.638, 9.236, 21.752], [6.603, 3.616, 16.42], [10.044, 1.232, 19.436], [6.638, 1.263, 21.559], [1.252, 0.11, 20.037], [4.871, 9.144, 16.291], [4.886, 1.219, 23.517], [1.388, 1.224, 23.517], [5.928, 0.742, 17.427], [7.869, 4.072, 18.311], [10.138, 2.517, 23.144], [3.14, 9.238, 21.758], [10.367, 6.497, 19.485], [6.635, 2.514, 23.144], [4.662, 8.059, 19.988], [1.388, 6.472, 23.518], [10.141, 7.766, 23.146], [6.47, 5.199, 15.142], [3.139, 1.266, 21.558], [6.771, 8.508, 18.37], [4.888, -0.148, 22.044], [4.886, 5.1, 22.037], [2.452, 1.693, 16.676], [6.641, 6.512, 21.555], [7.017, 5.954, 17.832], [8.384, 1.219, 23.515], [2.534, 5.256, 15.826], [8.529, 5.443, 19.816], [2.92, 1.125, 19.476], [8.389, 6.469, 23.511], [1.388, 5.105, 22.041], [6.955, 1.157, 19.347], [1.384, 3.666, 23.57], [6.256, 2.931, 18.761], [4.872, 5.374, 19.911], [9.592, 7.3, 17.776], [4.887, 3.66, 23.565], [3.129, 6.363, 19.297], [1.336, 5.276, 19.947], [10.144, 1.268, 21.56], [3.139, 7.764, 23.144], [4.218, 2.206, 15.706], [8.594, 1.036, 17.857], [1.508, 7.614, 18.907], [4.951, 0.287, 19.843], [8.386, 3.661, 23.566], [8.592, 2.649, 19.682], [10.141, 9.238, 21.757], [8.49, -0.036, 20.016], [6.27, 7.254, 15.516], [6.637, 3.986, 21.752], [4.769, 9.281, 18.323], [2.692, 5.234, 17.692], [4.89, 6.467, 23.51], [3.137, 6.515, 21.557], [10.149, 6.518, 21.558], [3.745, 2.409, 18.137], [8.387, 5.1, 22.039], [4.008, 3.467, 13.329], [3.135, 3.988, 21.755], [8.388, -0.15, 22.044], [4.89, 8.909, 23.569], [8.387, 8.91, 23.57], [1.39, 8.914, 23.574], [6.184, 6.843, 19.525], [4.607, 1.814, 13.918], [3.023, -0.18, 17.963], [9.887, 5.9, 14.608], [0.689, 6.048, 15.746], [4.559, 7.354, 16.026], [6.334, 4.745, 13.245], [5.321, 2.527, 17.191], [0.788, 1.646, 13.45], [4.539, 5.483, 15.555], [10.311, 2.99, 13.042], [1.139, 8.184, 16.755], [10.374, 9.942, 16.744], [2.229, 0.314, 15.305], [1.204, 1.886, 18.357], [6.097, -0.196, 15.886], [7.215, 0.253, 12.563], [9.482, 3.854, 17.182], [7.844, 9.806, 16.012], [2.843, 7.3, 15.621], [9.52, 1.675, 15.602]]}, "run_times": ["melt and quench of 2 cells with the learned potential PET-MAD, 64 runs (164 atoms): 2,095 to 5,584 s each on 4 vCPUs (AMD EPYC, Intel Xeon).", "r²SCAN relaxation in VASP, 128 runs (164 atoms): 663 to 18,390 s each on 16 vCPUs (AMD EPYC, Intel Xeon).", "HSE06 single point in VASP, 4 runs (164 atoms): 1,049 to 1,639 s each on 16 vCPUs (AMD EPYC, Intel Xeon)."]}